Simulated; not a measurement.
{"formula": "WNi6Pt5", "space_group": "Immm", "property": "electric field gradients and quadrupole couplings", "method": {"name": "r²SCAN", "program": "our DFT code", "known_error": "These runs use our DFT code's usual PAW data, as the ground state did."}, "notes": ["The gradients are for atoms at rest. Vzz is the tensor's principal value of largest size. A coupling is the size of eQVzz/h, for the isotope's tabulated quadrupole moment Q (Stone, IAEA, INDC(NDS)-0833, 2021). A site's number counts its element's sites in the structure's order.", "Spin–orbit coupling is left out, which can move the gradients at and beside W and Pt. In our tests it moved some heavy elements' by next to nothing, and Bi's in Bi₂Se₃ by over half.", "The gradients are those of the magnetic state, whose order, uneven filling of the orbitals or slight distortion can give a site a gradient or an asymmetry that the structure's symmetry forbids. Where it makes a site's atoms differ, the largest is given. An NQR line leaves out the hyperfine field of that order, which would split it."], "caution": "Some of these results are doubtful; see the notes after them.", "structure": {"cell": {"a": 3.809, "b": 7.131, "c": 11.457}, "sites": [["W", "2a", 0, 0, 0], ["Ni", "4h", 0, 0.2526, 0.5], ["Ni", "8l", 0, 0.248, 0.1648], ["Pt", "2d", 0.5, 0, 0.5], ["Pt", "4i", 0, 0, 0.3347], ["Pt", "4j", 0.5, 0, 0.1614]], "relaxed_in": "r²SCAN", "starting_structure": "a calculated one from the Alexandria database"}, "values": {"sites": {"W": {"Vzz_1e21_V_per_m2": 14.6, "asymmetry": 0.17}, "Ni1": {"Vzz_1e21_V_per_m2": 1.57, "asymmetry": 0.87, "isotope": "61Ni", "quadrupole_coupling_size_MHz": 6.13, "highest_NQR_line_MHz": 3.43}, "Ni2": {"Vzz_1e21_V_per_m2": 1.68, "asymmetry": 0.31, "isotope": "61Ni", "quadrupole_coupling_size_MHz": 6.58, "highest_NQR_line_MHz": 3.34}, "Pt1": {"Vzz_1e21_V_per_m2": 2.7, "asymmetry": 1.0}, "Pt2": {"Vzz_1e21_V_per_m2": 5.76, "asymmetry": 0.33, "Vzz_axis": "along b"}, "Pt3": {"Vzz_1e21_V_per_m2": -2.04, "asymmetry": 0.23, "Vzz_axis": "along a"}}}, "ground_state": {"method": "r²SCAN", "program": "our DFT code", "energy_above_hull_meV_per_atom": 48, "magnetic_order": "ferromagnetic"}, "notes_on_the_results": {"notes": ["At Pt3, a coarser mesh of k-points changes the gradient by 10%.", "By Löwdin's projections in our DFT code, Pt1's d orbitals hold 9.05 electrons, and dxy + dx²−y² − (dxz + dyz)/2 − dz² is −0.09, with z along the axis of Vzz; Pt2's d orbitals hold 9.04 electrons, and dxy + dx²−y² − (dxz + dyz)/2 − dz² is −0.04, with z along the axis of Vzz; Pt3's d orbitals hold 8.95 electrons, and dxy + dx²−y² − (dxz + dyz)/2 − dz² is +0.06, with z along the axis of Vzz. These counts move charge from anions to cations, so they compare only between sites with like neighbours, and to about 0.03 electron. A positive imbalance makes Vzz more positive, but uneven p orbitals, which aren't counted, often outweigh it.", "The gradient at Pt1, Pt2 and Pt3 is what is left of large parts that cancel.", "The gradient at Ni1 and Ni2 is less sure than the known error says. In our repeats of gradients over 0.3 × 10²¹ V/m² that passed our other checks, our DFT code's and VASP's sizes differed by over a quarter at 17 of 48 sites of Ni, against 4% of the sites of most other elements.", "At W, Ni1 and Ni2, a coarser mesh of k-points may change the gradient by up to a quarter, or by 0.04 × 10²¹ V/m² where it is small.", "We haven't compared a gradient at W, Pt1, Pt2 and Pt3 with measurement, so the known error doesn't cover it.", "Where the asymmetry is near 1, Vzz's sign and axis say little.", "The remaining notes are on the crystal's structure and ground state.", "DFT often gives a metal weak moments that the real one lacks, so this one's may not be real."]}, "run_times": {"this_property": ["Our DFT code, r²SCAN single point with electric field gradients (12 atoms, 1,152 k-points, spin-polarised): 54 s on 16 vCPUs (Intel Xeon).", "Our DFT code, r²SCAN single point with electric field gradients on a coarser k-mesh as a check (12 atoms, 540 k-points, spin-polarised): 5.3 min on 4 vCPUs (Intel Xeon).", "Our DFT code, r²SCAN single point (12 atoms, 540 k-points, spin-polarised): 77 s on 16 vCPUs (Intel Xeon).", "Together these used 56 vCPU-minutes."]}}